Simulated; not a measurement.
{"material": "amorphous SiO₂/largely crystalline HfO₂ with an oxide layer of 75% Be and 25% Ga", "family": "dipole layers between amorphous silica and largely crystalline hafnia", "design": {"dopant": "Ga", "codopant": "Be", "share": 75}, "added_cations_1e14_per_cm2": {"Be": 5.44, "Ga": 1.81}, "method": "Learned potentials made this structure. NEP89 quenched the two films, and PET-MAD relaxed them, and then, with every mass set to 25 u, melted the middle of the stack at 5000 K, held it at 3200 K for 4.5 ps, cooled it to 1400 K in 9 ps and then to 100 K, and relaxed it. r²SCAN at 500 eV (PAW, Γ point, dipole correction) then relaxed it for up to 12 steps, towards 0.12 eV/Å. Atoms tagged 0 stayed where the potentials put them, and those tagged 2 moved as one body. The undoped stacks' and crystalline oxides' values were calculated beforehand in the DFT code, with the same PAW files. A threshold shift is the vacuum step of a blank, which is the same stack with a layer of HfO₂, less this stack's.", "check_against_measurements": "This method missed its check: for six elements, differences between mean shifts were 0.32 V off, where 0.25 was allowed and predicting no change gives 0.44. That supports a large change's direction, and not its size. The other quantities are unchecked. No measured shift was compared for Be. No measured shift was compared for Ga.", "limits": "There is no silicon channel, gate metal or fixed charge, and the layer was put at the interface by hand. The potentials have no explicit long-range electrostatics. PET-MAD's energies favour large dipoles more than r²SCAN's do, so it probably exaggerates differences between layers. The slab's free faces can set its gap. The melt's height is fixed by an assumed volume for each oxide, which the added thickness mostly repeats.", "note": "This is one small glass. Its step scatters from glass to glass by 0.6 to 1.2 V, depending on the layer, so only the mean of many is a prediction. A state's shares are as the DFT code divides it among the atoms, and another division would give other shares.", "zero_of_the_shifts": "The blank only adds HfO₂ to HfO₂, which should shift nothing, yet its vacuum step lies 0.26 ± 0.05 V from that of the stack with no layer, for an unknown cause. So the zero of these shifts is unsure by about that much, and those from the blank were mostly more negative than the measured ones.", "threshold_shift_of_all_cells_V": {"mean": 0.144, "standard_error": 0.078, "cells": 127, "mean_from_the_stack_with_no_layer": 0.412}, "r2SCAN": {"vacuum_step_hafnia_less_silica_eV": -1.239, "slab_gap_eV": 4.081, "highest_filled_state_shares": {"Si": 0.03, "O": 0.95, "Hf": 0.0, "Be": 0.03, "Ga": 0.0}, "lowest_empty_state_shares": {"Si": 0.05, "O": 0.43, "Hf": 0.48, "Be": 0.01, "Ga": 0.03}, "threshold_shift_V": -0.674, "largest_force_left_eV_per_angstrom": 0.09, "dopants": {"Be": {"effective_coordination_number": 3.3, "oxygen_bond_angstrom": 1.604, "share_of_its_oxygens_on_Si": 0.67, "share_of_its_oxygens_on_Hf": 0.44}, "Ga": {"effective_coordination_number": 4.49, "oxygen_bond_angstrom": 1.902, "share_of_its_oxygens_on_Si": 0.44, "share_of_its_oxygens_on_Hf": 0.56}}, "Si_O_Si_bridges": 38, "oxygens_on_one_Si": 20, "O_O_bonds": 0}, "structure_from_the_learned_potentials": {"cell_angstrom": [10.5, 10.5, 28.0], "elements": "Si Si O O O O Si Si O Si Si Si O O Si O O O O O Si Si Si O Si Si O O Si Si O Si O O O O O Si Si O O O O O O O O O O O Si O Si O O O Si O O O Si O O O O O O O O Si Si O O O O O O O O Hf Hf O Hf Hf O O Hf O O Hf Hf O O O Hf O O O O O O O Hf O O Hf Hf Hf Hf O O Hf Hf O O O Hf Hf O O O O O O Hf O O Hf Hf O O O O Hf O O Hf O O O Hf O Hf O O Be O Ga Ga O O O O Be Be Be O O Be O Be", "tags": "01010001011101111101010101100000111011110001101110110101101000011001101012222211222222211221121212121111111222211221222111212212121221111122111111111111111111111", "positions_angstrom": [[0.085, 1.847, 6.388], [0.969, 8.055, 9.366], [5.733, 1.923, 9.05], [8.103, 4.284, 16.912], [9.48, 2.924, 5.756], [9.494, 8.159, 6.328], [8.336, 3.964, 6.383], [3.503, 9.124, 13.636], [6.788, 7.422, 6.098], [4.348, 4.62, 11.212], [6.848, 1.083, 9.911], [3.072, 1.455, 14.203], [6.843, 3.628, 5.809], [5.02, 6.122, 11.12], [4.822, 7.743, 11.336], [3.041, 4.929, 12.106], [6.129, 8.583, 11.938], [3.367, 0.206, 13.187], [8.656, 5.58, 6.279], [9.466, 2.7, 15.289], [0.212, 9.227, 6.679], [9.133, 4.334, 11.236], [4.4, 2.756, 8.655], [7.976, 3.438, 11.762], [8.275, 7.118, 6.76], [8.868, 6.96, 9.733], [3.574, 8.154, 12.304], [4.267, 8.167, 5.316], [3.259, 9.254, 6.066], [3.869, 7.798, 8.435], [1.657, 8.867, 5.955], [5.261, 3.991, 6.07], [4.897, 8.925, 14.434], [8.451, 5.704, 10.609], [0.719, 8.707, 10.882], [4.216, 2.88, 5.445], [6.685, 0.274, 14.096], [5.922, 0.951, 15.354], [8.475, 7.143, 13.874], [3.934, 3.654, 9.97], [1.594, 2.156, 5.838], [10.28, 0.24, 6.192], [2.362, 7.375, 8.863], [4.649, 8.183, 9.792], [5.484, 3.871, 12.154], [8.092, 7.309, 8.38], [8.35, 1.593, 9.463], [2.923, 2.948, 13.627], [6.479, 1.384, 11.444], [3.715, 9.208, 7.637], [7.918, 3.294, 15.625], [8.617, 8.343, 10.686], [5.203, 6.975, 5.995], [4.455, 5.146, 14.41], [8.313, 3.641, 7.964], [9.455, 10.129, 12.536], [9.852, 8.759, 11.787], [0.012, 2.103, 7.989], [10.429, 6.816, 9.371], [4.516, 6.73, 7.435], [3.172, 1.799, 6.116], [5.078, 5.465, 5.37], [3.427, 1.845, 7.726], [5.766, 5.798, 18.859], [9.978, 3.644, 10.03], [3.462, 0.288, 5.559], [4.916, 3.97, 7.682], [5.908, 10.485, 16.647], [6.825, 10.007, 9.668], [9.313, 2.744, 8.857], [3.097, 4.565, 13.692], [0.502, 9.185, 8.297], [4.484, 1.616, 15.081], [4.368, 4.095, 20.871], [1.891, 2.34, 22.629], [4.7, 5.845, 22.683], [9.95, 2.338, 22.683], [1.891, 5.842, 22.629], [6.924, 2.092, 15.966], [9.522, 5.922, 17.333], [3.257, 9.342, 21.156], [7.14, 9.344, 22.627], [5.845, 7.591, 22.257], [0.594, 4.087, 22.258], [4.368, 0.593, 20.872], [1.84, 7.593, 20.67], [0.593, 7.588, 22.257], [0.449, 9.299, 18.947], [8.545, 0.231, 16.694], [0.596, 0.588, 22.258], [8.508, 9.341, 21.155], [9.298, 6.168, 14.976], [2.991, 7.598, 16.96], [9.62, 0.589, 20.871], [10.443, 4.616, 14.396], [7.09, 7.588, 20.67], [7.445, 4.017, 14.324], [1.891, 9.34, 22.629], [0.476, 5.808, 18.754], [7.142, 5.844, 22.63], [5.5, 7.493, 17.049], [3.055, 9.236, 19.007], [6.846, 3.941, 18.597], [0.637, 2.15, 17.839], [5.72, 2.135, 18.64], [1.653, 7.591, 18.612], [1.59, 4.036, 18.476], [3.256, 5.844, 21.156], [5.843, 0.591, 22.258], [4.699, 9.341, 22.682], [7.138, 2.34, 22.627], [4.403, 9.265, 17.394], [9.745, 9.232, 17.303], [9.951, 5.839, 22.68], [1.84, 4.091, 20.672], [0.473, 7.47, 16.828], [8.507, 2.338, 21.157], [8.507, 5.839, 21.155], [4.697, 2.345, 22.684], [5.772, 9.352, 18.825], [2.871, 2.424, 19.089], [10.262, 9.572, 15.18], [9.618, 4.087, 20.872], [3.538, 0.73, 17.391], [3.257, 2.344, 21.155], [7.09, 0.59, 20.671], [8.194, 2.319, 18.989], [5.842, 4.093, 22.259], [8.757, 10.452, 14.424], [7.088, 4.093, 20.673], [8.284, 5.804, 18.977], [1.84, 0.594, 20.671], [9.618, 7.59, 20.868], [6.902, 7.583, 18.57], [8.293, 9.396, 18.979], [3.021, 5.877, 18.978], [7.142, 0.592, 18.42], [1.784, 5.184, 14.405], [4.369, 7.593, 20.869], [9.95, 9.339, 22.682], [1.833, 0.522, 18.49], [2.977, 4.063, 17.093], [4.357, 5.771, 17.404], [5.396, 4.047, 17.112], [2.229, 8.852, 14.644], [1.808, 8.198, 16.059], [10.127, 4.618, 12.5], [4.184, 2.537, 17.625], [6.108, 4.989, 13.585], [8.41, 7.637, 17.148], [7.813, 8.618, 14.291], [1.699, 1.123, 14.955], [0.26, 4.333, 16.616], [7.098, 9.08, 10.765], [6.261, 9.115, 13.682], [1.29, 10.167, 15.277], [9.705, 7.528, 12.85], [7.182, 6.413, 13.299], [6.649, 2.804, 11.82], [1.437, 9.803, 16.828], [10.445, 2.787, 16.625]]}, "structure_after_r2SCAN": {"cell_angstrom": [10.5, 10.5, 28.0], "elements": "Si Si O O O O Si Si O Si Si Si O O Si O O O O O Si Si Si O Si Si O O Si Si O Si O O O O O Si Si O O O O O O O O O O O Si O Si O O O Si O O O Si O O O O O O O O Si Si O O O O O O O O Hf Hf O Hf Hf O O Hf O O Hf Hf O O O Hf O O O O O O O Hf O O Hf Hf Hf Hf O O Hf Hf O O O Hf Hf O O O O O O Hf O O Hf Hf O O O O Hf O O Hf O O O Hf O Hf O O Be O Ga Ga O O O O Be Be Be O O Be O Be", "tags": "01010001011101111101010101100000111011110001101110110101101000011001101012222211222222211221121212121111111222211221222111212212121221111122111111111111111111111", "positions_angstrom": [[0.085, 1.847, 6.388], [0.968, 8.037, 9.352], [5.733, 1.923, 9.05], [8.25, 3.613, 16.733], [9.48, 2.924, 5.756], [9.494, 8.159, 6.328], [8.336, 3.964, 6.383], [3.563, 8.723, 13.565], [6.788, 7.422, 6.098], [4.411, 4.444, 11.247], [6.855, 1.036, 9.88], [3.122, 1.036, 14.191], [6.843, 3.628, 5.809], [5.068, 5.909, 10.989], [4.914, 7.512, 11.25], [3.192, 4.701, 12.266], [6.221, 8.311, 11.885], [3.429, -0.185, 13.147], [8.656, 5.58, 6.279], [9.552, 2.006, 15.053], [0.212, 9.227, 6.679], [9.187, 4.29, 11.175], [4.4, 2.756, 8.655], [8.005, 3.394, 11.625], [8.275, 7.118, 6.76], [8.898, 6.924, 9.7], [3.648, 7.819, 12.214], [4.267, 8.167, 5.316], [3.259, 9.254, 6.066], [3.869, 7.798, 8.435], [1.657, 8.867, 5.955], [5.261, 3.991, 6.07], [4.94, 8.485, 14.399], [8.512, 5.675, 10.596], [0.74, 8.599, 10.897], [4.216, 2.88, 5.445], [6.723, -0.246, 13.895], [5.98, 0.359, 15.193], [8.572, 6.772, 13.841], [3.902, 3.552, 10.0], [1.594, 2.156, 5.838], [10.28, 0.24, 6.192], [2.362, 7.375, 8.863], [4.719, 8.088, 9.763], [5.533, 3.678, 12.182], [8.092, 7.309, 8.38], [8.352, 1.578, 9.442], [2.982, 2.565, 13.671], [6.521, 1.285, 11.43], [3.715, 9.208, 7.637], [8.045, 2.672, 15.428], [8.656, 8.284, 10.671], [5.203, 6.975, 5.995], [4.561, 4.697, 14.609], [8.313, 3.641, 7.964], [9.495, 9.915, 12.615], [9.879, 8.584, 11.815], [0.012, 2.103, 7.989], [10.444, 6.786, 9.29], [4.516, 6.73, 7.435], [3.172, 1.799, 6.116], [5.078, 5.465, 5.37], [3.427, 1.845, 7.726], [5.932, 5.057, 18.612], [10.046, 3.641, 9.97], [3.462, 0.288, 5.559], [4.916, 3.97, 7.682], [6.047, 9.863, 16.46], [6.841, 9.953, 9.655], [9.313, 2.744, 8.857], [3.21, 4.18, 13.799], [0.502, 9.185, 8.297], [4.568, 1.135, 15.048], [4.55, 3.338, 20.676], [2.073, 1.583, 22.433], [4.882, 5.088, 22.487], [10.132, 1.581, 22.488], [2.073, 5.085, 22.434], [7.124, 1.407, 15.725], [9.68, 5.227, 17.198], [3.439, 8.585, 20.96], [7.322, 8.586, 22.432], [6.027, 6.834, 22.062], [0.776, 3.33, 22.063], [4.55, -0.164, 20.676], [2.022, 6.836, 20.475], [0.775, 6.832, 22.062], [0.622, 8.552, 18.797], [8.697, -0.38, 16.689], [0.778, -0.169, 22.063], [8.69, 8.584, 20.96], [9.425, 5.678, 14.823], [3.122, 6.943, 16.709], [9.802, -0.168, 20.675], [10.587, 4.158, 14.274], [7.272, 6.831, 20.475], [7.488, 3.46, 14.195], [2.073, 8.583, 22.433], [0.654, 5.076, 18.569], [7.324, 5.087, 22.435], [5.664, 6.76, 16.82], [3.237, 8.494, 18.797], [6.999, 3.204, 18.41], [0.797, 1.452, 17.631], [5.866, 1.398, 18.437], [1.846, 6.86, 18.416], [1.754, 3.302, 18.275], [3.439, 5.087, 20.961], [6.025, -0.166, 22.063], [4.881, 8.584, 22.487], [7.32, 1.583, 22.432], [4.58, 8.542, 17.144], [9.885, 8.532, 17.181], [10.133, 5.082, 22.485], [2.022, 3.334, 20.477], [0.611, 6.803, 16.668], [8.689, 1.581, 20.961], [8.69, 5.082, 20.96], [4.879, 1.588, 22.488], [5.939, 8.61, 18.592], [3.041, 1.684, 18.888], [10.309, 9.056, 15.063], [9.8, 3.33, 20.676], [3.668, -0.025, 17.184], [3.439, 1.586, 20.96], [7.272, -0.166, 20.476], [8.342, 1.598, 18.815], [6.024, 3.336, 22.064], [8.804, 10.111, 14.524], [7.27, 3.336, 20.477], [8.454, 5.064, 18.809], [2.022, -0.164, 20.476], [9.8, 6.833, 20.673], [7.038, 6.844, 18.378], [8.458, 8.65, 18.821], [3.201, 5.139, 18.734], [7.284, -0.134, 18.281], [1.882, 4.824, 14.453], [4.551, 6.836, 20.674], [10.132, 8.582, 22.487], [1.988, -0.203, 18.316], [3.11, 3.309, 16.863], [4.523, 5.029, 17.128], [5.55, 3.29, 16.919], [2.268, 8.366, 14.492], [1.914, 7.602, 15.89], [10.232, 4.424, 12.417], [4.327, 1.787, 17.4], [6.203, 4.627, 13.678], [8.556, 6.926, 16.999], [7.885, 8.197, 14.336], [1.752, 0.644, 14.929], [0.367, 3.629, 16.401], [7.132, 9.001, 10.737], [6.36, 8.669, 13.624], [1.33, 9.63, 15.157], [9.722, 7.258, 12.765], [7.249, 6.032, 13.313], [6.737, 2.687, 11.816], [1.513, 9.15, 16.667], [10.644, 2.061, 16.36]]}, "run_times": ["melt and quench of 2 cells with the learned potential PET-MAD, 64 runs (161 atoms): 1,880 to 5,848 s each on 4 vCPUs (AMD EPYC, Intel Xeon).", "r²SCAN relaxation, 127 runs (161 atoms): 128 to 845 s each on 16 vCPUs (AMD EPYC, Intel Xeon).", "HSE06 single point, 4 runs (161 atoms): 317 to 617 s each on 16 vCPUs (AMD EPYC)."]}